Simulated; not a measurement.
{"formula": "AgHf2(PO4)3", "space_group": "R-3c", "property": "lattice thermal conductivity", "of": {"temperature_K": 300}, "method": {"name": "the phonons' Boltzmann equation with three-phonon, four-phonon and isotope scattering, and wave-like tunnelling between branches, on forces from r²SCAN", "program": "The DFT code, phono3py 4.13 and FourPhonon 1.3, with our own scripts for the force constants", "known_error": "In our tests near 300 K, some in PBEsol, crystals that were too anharmonic for this method or had imaginary modes came out at 0.3 to 4 times the measured value."}, "notes": ["The crystal is taken as perfectly ordered, and any mixing of its elements on one kind of site, as in a solid solution, would usually lower the conductivity, and greatly if their masses differ widely.", "Wavevectors q are in the reciprocal axes of the conventional cell.", "The values leave out spin–orbit coupling.", "The remaining notes are on the crystal's structure and ground state.", "r²SCAN puts Cu's and Ag's filled d levels too high, so such a compound's gap is typically 0.8 to 1.5 eV too narrow, and can close."], "caution": "Some of these results are doubtful; see the notes after them.", "structure": {"cell": {"a": 8.83, "c": 22.731}, "sites": [["Ag", "6b", 0, 0, 0], ["Hf", "12c", 0, 0, 0.1451], ["P", "18e", 0.2895, 0, 0.25], ["O", "36f", 0.0177, 0.2, 0.195], ["O", "36f", 0.0247, 0.195, 0.9121]], "relaxed_in": "r²SCAN", "starting_structure": "a calculated one from the Materials Cloud three-dimensional crystals database, as copied in the data set Massive Atomic Diversity"}, "values": {"conductivity_W_per_m_K": null}, "ground_state": {"method": "r²SCAN", "program": "dft", "energy_above_hull_meV_per_atom": 0, "magnetic_order": "none"}, "notes_on_the_results": {"notes": ["The conductivity isn't settled, since the calculation gives its phonons a mean width of 15.4% of their frequencies, counting none as over 100%, which is too wide for the method, whose limit is 8%. That width may be the method's error, since the crystal has stiff bonds, with phonons up to 1245 cm⁻¹, and where such bonds swing, as in a molecular ion, this method can overstate four-phonon scattering. Without four-phonon scattering, whose calculated rates are unsure once they are so high, the mean width would be 7.3%. The fitted force constants give no imaginary phonon.", "The solution itself came to 0.76 W/(m K), as a mean over directions. That and the figures below may be far off, and count as no values. In our tests, crystals that were too anharmonic mostly came out at 0.4 to 0.9 times their measured conductivities, but CuI at 4 times. The force constants were fitted to the forces in 40 randomly displaced supercells, with Born charges found by perturbation theory with r²SCAN.", "By direction, the solution came to 0.80 W/(m K) in the plane of a and b, and 0.70 along c.", "The heat capacity is 1.96 MJ/(m³ K). In displacements as large as classical thermal motion's, the cubic forces are 13% of the harmonic ones. The strongest bonds set that figure, which says little of a loosely held atom. Over all the modes, most of which carry little heat, the phonons' widths are on average 15.4% of their frequencies, and would be 7.3% without four-phonon scattering. Four-phonon collisions make 31% of the scattering of those that carry the heat.", "Half of the heat is carried by phonons below 119 cm⁻¹, and nine tenths below 384, in a spectrum that reaches 1245 and whose widest gap runs from 653 to 1010. Half is carried by free paths of over 0.67 nm, in modes that hold 6.5% of the heat capacity. Half is carried by phonons that are faster than 1.8 km/s, and half by those that live longer than 0.41 ps. These medians follow whichever modes still carry the heat, so more scattering can raise them.", "By frequency, in steps of 100 cm⁻¹ from zero, the shares of the heat are 42, 30, 7, 11, 2 and 2%, with 5% above 600. By branch, counted from the lowest at each wavevector, the first 6 carry 0, 0, 0, 0, 6 and 12%, and the other 102 together 81%.", "These are the 8 modes with the largest shares of the heat on this mesh of 225 wavevectors, each with its number of equivalent wavevectors, its frequency, speed and lifetime, and their joint share: branch 6 at q = (1/5, 0, 0), ×6, 32 cm⁻¹, 3.0 km/s, 1.6 ps, 2.9%; branch 8 at q = (2/5, 1/5, 1/3), ×12, 62 cm⁻¹, 2.8 km/s, 1.1 ps, 1.8%; branch 5 at q = (1/5, 1/5, 4/3), ×12, 57 cm⁻¹, 2.5 km/s, 1.0 ps, 1.3%; branch 8 at q = (0, 1/5, 1/3), ×6, 64 cm⁻¹, 4.7 km/s, 0.36 ps, 1.3%; branch 6 at q = (0, 1/5, 1), ×6, 54 cm⁻¹, 3.2 km/s, 1.1 ps, 1.2%; branch 6 at q = (0, 1/5, 1/3), ×6, 31 cm⁻¹, 2.3 km/s, 1.4 ps, 1.2%; branch 11 at q = (1/5, 1/5, 2/3), ×12, 85 cm⁻¹, 3.4 km/s, 0.44 ps, 1.1%; branch 6 at q = (1/5, 0, 1/3), ×6, 39 cm⁻¹, 3.4 km/s, 0.57 ps, 1.0%. The modes nearest Γ also stand for the longer waves that the mesh misses, so their shares, and those of the lowest frequencies, depend on the mesh. The four-phonon rates are sampled at random, so the lifetime and share of a mode that is scattered mostly that way can be far off.", "It would be 26% higher without four-phonon scattering, the same with one isotope of each element, and the same by relaxation times. Tunnelling between modes gives 70% of it, or 0.54 W/(m K), which is left out of the shares of the heat above. In grains of 100 nm, whose walls scatter every phonon, it is 0.76 W/(m K), or 100% as much. Of the heat in those grains, tunnelling aside, half is carried below 119 cm⁻¹ and nine tenths below 385, and the lowest three branches carry 1%. With the bulk crystal's tunnelling, the conductivity within such a grain is 0.80 W/(m K) along a, 0.80 along b and 0.69 along c. Tunnelling isn't calculated again for the mean values without four-phonon scattering, with one isotope of each element and in grains, but is held at 0.54 W/(m K).", "By the fitted force constants, the lowest optical mode at Γ is 19 cm⁻¹, moving the atoms mostly perpendicular to c, with 94% of its kinetic energy on Ag; and the lowest mode of the waves that double the cell, at q = (0, 1/2, 1), is 15 cm⁻¹, moving the atoms mostly perpendicular to c, with 98% of its kinetic energy on Ag. Under 40 cm⁻¹ the fit can be off by tens of cm⁻¹, and can hide a weak instability.", "At 300 K its phonons are strongly damped. Heat then also shifts their frequencies, which is left out, and can change the value by a third or more. The widths and the four-phonon share may be too high, and the conductivity too low, since the crystal has stiff bonds, with phonons up to 1245 cm⁻¹, and where such bonds swing, as in a molecular ion, this method can overstate four-phonon scattering.", "A separate calculation of its harmonic spectrum, by frozen waves, found no imaginary mode at its own wavevectors."]}, "run_times": {"this_property": ["Drawing of randomly displaced supercells: 3 s on 4 vCPUs (AMD EPYC).", "r²SCAN single point, 44 runs: from 11 s (108 atoms, 2 k-points) to 74 s (144 atoms, 2×2×2 k-mesh) on 16 vCPUs (AMD EPYC), summing to 22 min.", "r²SCAN DFPT permittivity and Born charges with their ground state (36 atoms, 25 k-points, further k-points of its own for the field's response): 40 s on 16 vCPUs (AMD EPYC).", "phono3py and FourPhonon, phonon Boltzmann transport with three-phonon scattering and randomly sampled four-phonon processes, after a fit of force constants to given forces (36 atoms, 225 three-phonon q-points): 7.5 min on 16 vCPUs (Intel Xeon).", "Together these used 8.0 vCPU-hours."]}}